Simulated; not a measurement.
{"formula": "PbO", "space_group": "P4/nmm", "property": "orbital make-up of the electronic states", "method": {"name": "r²SCAN+rVV10, with Löwdin's projections of the states", "program": "our DFT code", "known_error": "In our tests on 61 crystals, our DFT code and VASP agreed within 0.05 eV on a centre and 1 point on a share nine times in ten, but another choice of orbitals often changes a share by 10 to 60% of itself, and typically moves a centre by 0.1 eV, or by 0.3 for an early metal's d and 0.7 for a metal's p."}, "notes": ["Our DFT code projects the states on free atoms' orbitals, made orthogonal by Löwdin's method, and our own script averages over energy, so counts and shares are approximate.", "A shell's centre is the mean energy of the middle 80% of its filled states, over all its element's atoms, and its marks are the means around their 10% and 90% points. Its count includes its share of the bonds, so a formally empty shell has one too.", "What a shell has below the lowest energy that is counted, as in the 2s bands of N, O and F, is left out, so its count can be short.", "Energies are from the valence-band top, and states are counted down to −12 eV, or −17 for Pb 6s. A shell may have gaps between its marks, so its centre is a mean and needn't be a level. Weight in a distant band can pull a mark far out, and the centre too.", "The shares of the highest filled and the lowest empty state are means over any states that are degenerate with them. Those within 0.3 eV can differ, since a flatter band nearby can outweigh that state.", "The rest of the states lies in shells that aren't named, such as most elements' outer s, or in no orbital, as between the atoms.", "These states are calculated without spin–orbit coupling, which would split Pb 6p.", "The remaining notes are on the crystal's structure and ground state.", "The gap in r²SCAN+rVV10 is typically 20 to 30% too narrow, by our tests."], "structure": {"origin_choice": 2, "cell": {"a": 3.978, "c": 5.012}, "sites": [["Pb", "2c", 0.25, 0.25, 0.2363], ["O", "2a", 0.75, 0.25, 0]], "relaxed_in": "r²SCAN+rVV10", "starting_structure": "a measured one from the Crystallography Open Database"}, "values": {"filled_shells": {"Pb 6s": {"electrons_per_atom": 1.7, "centre_eV": -6.5, "lower_mark_eV": -8.3, "upper_mark_eV": -1.3}, "Pb 6p": {"electrons_per_atom": 1.2, "centre_eV": -3.01, "lower_mark_eV": -5.4, "upper_mark_eV": -1.2}, "O 2p": {"electrons_per_atom": 4.9, "centre_eV": -2.84, "lower_mark_eV": -6.3, "upper_mark_eV": -1.2}}, "shares_within_0.3_eV_of_the_valence_band_top_percent": {"O 2p": 61, "Pb 6s": 29, "Pb 6p": 7, "the rest": 4}, "shares_within_0.3_eV_of_the_conduction_band_bottom_percent": {"Pb 6p": 77, "O 2p": 3, "Pb 6s": 1, "the rest": 19}, "shares_of_the_highest_filled_state_percent": {"O 2p": 62, "Pb 6s": 32, "Pb 6p": 1, "the rest": 5}, "shares_of_the_lowest_empty_state_percent": {"Pb 6p": 80, "the rest": 20}}, "ground_state": {"method": "r²SCAN+rVV10", "program": "our DFT code", "energy_above_hull_meV_per_atom": 0, "magnetic_order": "none"}, "run_times": {"this_property": ["Our DFT code, r²SCAN+rVV10 single point with density of states (4 atoms, 245 k-points, 2,156-point k-mesh for the density of states): 14 s on 4 vCPUs (AMD EPYC)."]}}